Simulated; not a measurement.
{"material": "amorphous Ge₅₀Pb₃₆Al₁₄ oxide", "nominal_atomic_percent": {"Al": 5.45, "Ge": 19.46, "O": 61.09, "Pb": 14.01}, "how_its_cells_were_made": "The learned potential PET-MAD-S 1.6 cooled 6 melts of about 100 atoms (starting temperature 3400 to 3800 K) at 76 to 84 K/ps, with its pressure corrected to DFT's, to 45% of their starting temperature, and then to 300 K in a few ps. VASP, in r²SCAN+rVV10 without spin, then relaxed each glass's atoms and volume at 0 K. Springs kept the hot anions from pairing. So fast a quench leaves more disorder than a real glass has, and the composition may really crystallise or unmix.", "cell": "Number 4 of 6. One cell's values scatter about the glass's.", "atoms_in_the_cell": {"Al": 6, "Ge": 19, "O": 61, "Pb": 14}, "structure": {"method": "A learned potential's quench, last relaxed in r²SCAN+rVV10 by our DFT code.", "cubic_cell_side_angstrom": 11.623, "positions_angstrom": {"Al": [[1.38, 0.25, 5.17], [6.41, 1.57, 7.24], [3.04, 4.8, 4.15], [5.26, 7.21, 0.89], [11.4, 1.23, 7.76], [1.16, 8.23, 9.22]], "Ge": [[11.34, 9.41, 4.42], [8.83, 9.58, 2.66], [2.42, 6.29, 1.49], [1.99, 0.8, 10.1], [2.76, 10.28, 7.61], [8.32, 5.74, 1.52], [2.07, 7.66, 4.31], [9.1, 2.74, 6.54], [4.62, 11.45, 5.47], [4.17, 9.52, 3.17], [4.82, 1.92, 9.73], [7.82, 8.77, 11.48], [11.39, 4.14, 0.62], [0.63, 2.91, 3.32], [7.32, 0.09, 9.83], [1.37, 4.86, 9.58], [8.27, 7.73, 8.62], [4.54, 5.03, 9.93], [10.43, 9.76, 7.49]], "O": [[0.85, 6.52, 9.28], [3.31, 10.42, 1.96], [4.13, 3.82, 5.0], [7.23, 0.32, 8.12], [6.13, 8.47, 0.07], [10.16, 2.47, 7.88], [8.67, 9.94, 0.95], [0.02, 4.17, 10.48], [2.7, 8.66, 8.36], [7.74, 8.78, 3.76], [7.64, 10.07, 10.19], [1.46, 10.59, 6.57], [0.96, 3.26, 1.61], [3.14, 9.02, 4.51], [3.19, 2.05, 10.34], [5.97, 0.9, 5.69], [1.14, 8.9, 10.8], [1.32, 1.35, 3.52], [1.24, 4.29, 7.95], [9.03, 6.25, 7.99], [6.33, 6.1, 1.88], [7.79, 4.38, 0.53], [0.63, 1.43, 6.26], [3.47, 7.33, 0.56], [8.8, 9.14, 7.7], [11.48, 8.53, 8.08], [3.16, 0.65, 5.13], [8.48, 1.2, 10.55], [7.46, 2.98, 7.27], [10.22, 9.83, 5.71], [2.88, 4.78, 10.46], [8.55, 7.46, 1.18], [1.38, 4.16, 4.28], [0.52, 7.96, 5.07], [10.55, 11.34, 8.12], [4.87, 1.93, 8.0], [3.38, 5.17, 2.42], [2.87, 6.33, 5.04], [9.3, 4.36, 5.9], [5.73, 0.65, 10.51], [0.52, 1.38, 9.41], [10.53, 3.1, 3.55], [4.56, 5.45, 8.27], [10.23, 2.72, 0.36], [1.74, 0.15, 0.07], [4.99, 8.12, 2.56], [5.27, 10.55, 4.09], [8.77, 7.78, 10.31], [8.31, 5.45, 3.27], [10.45, 8.85, 2.99], [4.38, 10.38, 6.88], [6.61, 7.45, 8.22], [8.87, 1.43, 5.42], [10.22, 5.35, 1.32], [5.32, 5.79, 11.27], [1.61, 7.43, 2.62], [8.91, 11.18, 3.42], [1.0, 5.77, 0.63], [5.48, 3.49, 10.21], [2.86, 11.3, 9.06], [0.74, 10.68, 4.01]], "Pb": [[3.22, 9.61, 11.33], [10.53, 0.57, 11.32], [5.66, 4.02, 1.13], [7.91, 10.66, 5.52], [8.65, 1.82, 3.24], [11.31, 6.01, 7.23], [10.37, 5.35, 4.05], [6.48, 6.96, 3.93], [2.9, 2.91, 6.6], [11.16, 7.7, 0.64], [8.9, 3.47, 10.25], [4.57, 7.43, 7.22], [2.9, 1.04, 1.86], [7.29, 5.28, 6.83]]}}, "density": {"method": "The volume that VASP's r²SCAN+rVV10 gave after the learned potential's quench.", "known_error": "It was 4% from the measured density (root mean square) in 45 oxide glasses and dense films.", "g_per_cm3": 5.73}, "thermal_conductivity": {"method": "Calculated by the harmonic theory of Allen and Feldman, in r²SCAN+rVV10 without spin, by our plane-wave PAW DFT code. That relaxed the cell's atoms again at its volume, to 0.003 eV/Å, and found its force constants by perturbation theory, at 500 eV and Γ. They were interpolated to 4×4×4 wavevectors, with the long-ranged forces of the Born charges. A mode's diffusivity sums its couplings to the others by the heat flux, and we gave that sum's delta function a Gaussian's standard deviation of 0.98 meV, which is four spacings of the lower half of the modes. The modes have Bose–Einstein statistics, and the structure is frozen at every temperature. Anharmonicity, the long free paths of sound waves, any electrons' heat and a film's interfaces are left out.", "known_error": "It usually reads low, and it failed its check on films. For about 55 bulk oxide glasses at room temperature, it gave a median 0.8 of the measured value, and 0.65 to 1.1 for eight in ten. About a quarter of those were measured as diffusivities, which we multiplied by our own heat capacities. For 19 oxide and nitride films the median was 0.8 too, but that range was 0.5 to 1.6, and it predicted the changes between one laboratory's films no better than assuming none. In–Zn and In–Ga–Zn oxides read 0.45 to 0.75, and no oxide of Hf or Zr could be checked. Other temperatures are nearly unchecked, and the cold values can be much lower still, as Si₃N₄'s was at 100 K.", "at_300_k_w_per_m_k": 0.474, "along_x_y_and_z_at_300_k_w_per_m_k": [0.483, 0.504, 0.436], "by_temperature_w_per_m_k": {"100 K": 0.287, "150 K": 0.365, "200 K": 0.415, "250 K": 0.45, "300 K": 0.474, "400 K": 0.506, "500 K": 0.524, "600 K": 0.536}}, "dielectric_response": {"method": "Perturbation theory in r²SCAN+rVV10 by our DFT code, on a shifted 2×2×2 mesh, with the ions' part from the harmonic modes at Γ. One soft mode can dominate that part in a cell.", "known_error": "These weren't themselves checked against measurements. In 356 oxide cells both constants were a median 2% above those of a method in VASP, whose static constant erred by about 25% against measured oxides. That one was 1.6 to 1.8 times too high for five of nine films with much La or Zr, and only 0.4 to 0.6 of the four highest measured constants, those of Nb₂O₅, SrTa₂O₆, LaLuO₃ and a bismuth borate.", "electronic_dielectric_constant": 3.6, "static_dielectric_constant": 12.7, "mean_born_charges_e": {"Al": 2.81, "Ge": 3.43, "O": -2.0, "Pb": 2.87}}, "run_times": ["r²SCAN+rVV10 relaxation, perturbation theory with a field and Allen–Feldman sums in our DFT code (100 atoms): 728 s on 16 vCPUs (AMD EPYC)."]}